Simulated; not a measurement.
{"formula": "NaTmS2", "space_group": "R-3m", "property": "elastic stiffness", "method": {"name": "r²SCAN, from the stresses under strains of about 1% with the atoms relaxed, at 0 K", "program": "our DFT code", "known_error": "In our tests of r²SCAN on semiconductors and insulators without moments, the bulk modulus was typically 6% from the measured one (167 crystals), and the shear modulus 4%, mostly too high (57)."}, "notes": ["The constants are the independent ones, in Voigt's notation, with x along a and y in the plane of a and b.", "The first three moduli are a polycrystal's, as Hill's means of Reuss's and Voigt's bounds, and they give the sound speeds and the Debye temperature. The hydrostatic bulk modulus is a single crystal's, in the limit of zero pressure. The minimum conductivity is Cahill's estimate of what vibrations alone would carry in the same solid fully disordered, at high temperature, and isn't the crystal's.", "An elastically stable crystal can still have unstable vibrations.", "With 4f held in the core, any softening from those electrons' order or their response to a strain is left out. In our tests on 19 such crystals of trivalent lanthanides, eight of them elements, the bulk modulus was typically 4% from the measured one.", "The remaining notes are on the crystal's structure and ground state.", "Tm is calculated as trivalent, with its 4f electrons held in the core, so their moment and levels are left out. Its PAW file is pslibrary's, regenerated with an added f projector that was set by agreement with VASP.", "Tm's empty 4f level may really lie below the conduction band, and narrow the gap.", "The gap in r²SCAN is usually too narrow, unless a real 4f level lies inside it."], "caution": "The crystal's structure or ground state is in some doubt; see the notes after the results.", "structure": {"cell": {"a": 3.912, "c": 19.817}, "sites": [["Na", "3a", 0, 0, 0], ["Tm", "3b", 0, 0, 0.5], ["S", "6c", 0, 0, 0.2418]], "relaxed_in": "r²SCAN", "starting_structure": "a measured one from the Crystallography Open Database"}, "values": {"bulk_modulus_GPa": 52.2, "shear_modulus_GPa": 35.8, "young_modulus_GPa": 87.5, "poisson_ratio": 0.22, "elastically_stable": true, "elastic_constants_GPa": {"C11": 122, "C12": 29.9, "C13": 25.2, "C33": 76.8, "C44": 29.4, "C14": 5.4}, "density_g_per_cm3": 4.86, "hydrostatic_bulk_modulus_GPa": 50.8, "bulk_modulus_bounds_GPa": [50.8, 53.5], "shear_modulus_bounds_GPa": [34.6, 37.0], "universal_anisotropy_index": 0.4, "bulk_over_shear_modulus": 1.46, "young_moduli_along_x_y_z_GPa": [108, 108, 68.4], "linear_compressibilities_along_x_y_z_per_TPa": [4.96, 4.96, 9.77], "longitudinal_sound_speed_km_per_s": 4.54, "transverse_sound_speed_km_per_s": 2.72, "mean_sound_speed_km_per_s": 3.01, "debye_temperature_K": 320, "minimum_lattice_thermal_conductivity_W_per_m_K": 0.71}, "ground_state": {"method": "r²SCAN", "program": "our DFT code", "energy_above_hull_meV_per_atom": 0, "magnetic_order_without_4f_moments": "none"}, "notes_on_the_results": {"notes": ["The remaining notes are on the crystal's structure and ground state.", "Learned potentials relaxed some other structures of this formula and put them higher, and DFT didn't calculate them, so one may still be lower."]}, "run_times": {"this_property": ["Our DFT code, r²SCAN relaxation in a fixed cell for the elastic constants, 5 runs (4 atoms, 242 k-points): from 7 s (1 step) to 15 s (3 steps) on 4 vCPUs (AMD EPYC), summing to 62 s."]}}